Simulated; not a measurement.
{"formula": "Sr2ZnPtO6", "space_group": "I4/m", "property": "magnetic moments under pressure", "method": {"name": "r²SCAN, from cells of slightly less and more volume with the shape and atoms relaxed, at 0 K", "program": "dft", "known_error": "In our tests of r²SCAN on three strongly magnetic metals, the net moment's fall with pressure was within 12% of the measured one in two of them, but three times too small in YFe₂, and in 29 crystals whose d ln m/d ln V was 1 or more, another meta-GGA found no magnetic order in half, and typically differed by a factor of two in the rest."}, "notes": ["The values leave out spin–orbit coupling.", "The remaining notes are on the crystal's structure and ground state.", "Without a U, r²SCAN can turn an insulating oxide or halide with moments into a metal.", "The magnetic orders were compared without spin–orbit coupling, which is strong on Pt, and can change which is lowest.", "r²SCAN can give a metal moments that are too large, or that the real one lacks, and can choose the wrong order."], "caution": "Some of these results are doubtful; see the notes after them.", "values": {"log_moment_slope_with_log_volume": 0.04, "hydrostatic_bulk_modulus_GPa": 146}, "structure": {"cell": {"a": 5.529, "c": 8.111}, "sites": [["Sr", "4d", 0, 0.5, 0.25], ["Zn", "2a", 0, 0, 0], ["Pt", "2b", 0, 0, 0.5], ["O", "4e", 0, 0, 0.2579], ["O", "8h", 0.2083, 0.3026, 0]], "relaxed_in": "r²SCAN", "starting_structure": "a calculated one from the Open Quantum Materials Database"}, "ground_state": {"method": "r²SCAN", "program": "dft", "energy_above_hull_meV_per_atom": 34, "magnetic_order": "ferromagnetic"}, "notes_on_the_results": {"notes": ["With 2% less and more volume (steps of 0.02 in ln V), and the shape and atoms relaxed, in the same magnetic order, the pressure changes by +3.05 and −2.78 GPa, which is a bulk modulus of 146 GPa. Each 1% of volume changes a by 0.34% and c by 0.31%.", "The integral of the spin density's size, which is 0.21 μB per atom, changes by −0.08% when squeezed and by +0.08% when stretched, so d ln m/d ln V is 0.04. The net moment doesn't change.", "Its elastic constants didn't settle whether the structure is mechanically stable, and these results are for it with its symmetry kept.", "The remaining notes are on the crystal's structure and ground state.", "By the formula's charges, its Pt has four 5d electrons, and in an octahedron spin–orbit coupling usually leaves such an ion with no moment (J = 0). So the real crystal may well have no moments on Pt, and no order of them. In our tests K₂OsBr₆ and Ba₂YIrO₆ kept their moments even with the coupling, though both are really non-magnetic (Warzanowski et al., doi:10.1103/PhysRevB.108.125120, 2023; and Hammerath et al., arXiv:1707.06027, 2017)."]}, "run_times": {"this_property": ["r²SCAN relaxation in a fixed cell, 5 runs (10 atoms, 9×9×9 k-mesh, spin-polarised): from 17 s to 42 s (both of those: 3 steps) on 16 vCPUs (Intel Xeon), summing to 2.4 min."]}}